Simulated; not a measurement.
{"formula": "Cs2RbOsO4", "space_group": "C2", "property": "refractive index and optical absorption", "method": {"name": "r²SCAN by independent particles, moved to HSE06's gap, without excitons, local fields, phonons or spin–orbit coupling", "program": "dft", "known_error": "We have no test on magnets, and in our tests on 54 other crystals with direct gaps over 1.2 eV, it missed the refractive index measured below the gap by 3% on average."}, "notes": ["Spin–orbit coupling, which is left out, may change the gap and this spectrum.", "The onsets share the error of HSE06's gap. In our one test on a magnet of a 4d or 5d metal HSE06's gap was about 2 eV wider than the measured one, and in 44 magnetic insulators of 3d metals it missed by 0.7 eV on average.", "Coordinates of k are in the reciprocal axes of the conventional cell.", "The remaining notes are on the crystal's structure and ground state.", "The magnetic orders were compared without spin–orbit coupling, which is strong on Os, and can change which is lowest.", "r²SCAN can choose the wrong magnetic order, or give one to a crystal that really has none."], "caution": "Some of these results are doubtful; see the notes after them.", "structure": {"cell": {"a": 9.339, "b": 7.857, "c": 6.731, "beta": 133.71}, "sites": [["Cs", "2a", 0, 0, 0], ["Cs", "2b", 0, 0.7409, 0.5], ["Rb", "2a", 0, 0.499, 0], ["Os", "2b", 0, 0.2522, 0.5], ["O", "4c", 0.1783, 0.2961, 0.4808], ["O", "4c", 0.2017, 0.2302, 0.8844]], "relaxed_in": "r²SCAN", "starting_structure": "a calculated one from the Alexandria database"}, "values": {"refractive_index_at_long_wavelengths": 1.93, "electronic_permittivity": 3.71, "refractive_index_at_589_nm": 2.0, "refractive_index_at_589_nm_by_polarisation": {"along b": 1.83, "at 16° from c": 2.06, "at 60° from a": 2.09}, "birefringence_at_long_wavelengths": 0.249, "birefringence_at_589_nm": 0.263, "abbe_number": null, "onset_of_direct_absorption_at_1_per_μm_eV": 1.87, "onset_above_band_gap_eV": 0.16, "onset_of_direct_absorption_at_10_per_μm_eV": 4.05, "direct_absorption_at_589_nm_per_μm": 0.94, "efficiency_of_an_ideal_solar_cell_0.5_μm_thick_by_direct_absorption_percent": 10.0}, "ground_state": {"method": "r²SCAN", "program": "dft", "energy_above_hull_meV_per_atom": 6, "magnetic_order": "ferromagnetic", "kind_of_order_is_decided_in_this_method": false}, "notes_on_the_results": {"notes": ["Every transition is moved up by 1.19 eV, which makes the least direct gap 1.76 eV, as in HSE06. The band gap in HSE06 is 1.71 eV, and without phonons nothing is absorbed between the two.", "The transition across r²SCAN's least direct gap, at the zone-boundary point k = (0, 1, 0), is weak: its Kane energy 2|p|²/m is 0.01 eV, as a mean over polarisations. The first transition at that point whose mean Kane energy is 1 eV or more lies 2.75 eV higher.", "Some polarisation reaches 1 per μm at 1.83 eV, and each has done so by 2.11 eV. But they don't all reach it at once until 3.90 eV.", "Up to 9 eV, the mean ε₂, smoothed by 0.1 eV, has 5 peaks, of which the lowest in energy and the most prominent are 0.24 at 2.2 eV, 1.6 at 4.2 eV, 5.0 at 4.8 eV and 6.7 at 6.2 eV.", "Light of 589 nm lies above the direct gap, so the index there is the real part of a complex one, which we haven't tested and which can change fast with the wavelength. The mean index doesn't rise from 656 nm to 486, where it is 2.02 and 2.00, so it has no Abbe number.", "Sunlight (AM1.5G) offers 22.3 mA/cm² above the band gap of 1.71 eV, of which a film 500 nm thick on a mirror, with no reflection at its front, absorbs 7.9 by direct transitions. With only the radiative loss of a perfect absorber with that gap, a film's efficiency would be 10.0%. That is as uncertain as the absorption near the edge.", "The shift exceeds the gap that it corrects, so the strength of the absorption near the edge is uncertain. Where that absorption is strong, the index is uncertain too, even at long wavelengths. In a magnet one shift for all transitions is crude, and those within an ion's own shell, which colour many such crystals, are missing. If p, d or f levels of Os form a band edge, spin–orbit coupling mixes them, which can brighten a weak or forbidden transition, though not one that parity forbids, and can shrink the spread between polarisations.", "HSE06 can hold up moments and open a false gap in a compound of a 4d or 5d metal that is really a metal, as many ruthenates and molybdates are.", "The remaining notes are on the crystal's structure and ground state.", "The crystal's relaxation began in space group I-4 with 8 atoms in the primitive cell, and didn't keep that symmetry.", "The magnetic order is undecided, since the lowest states are too close to rank with confidence.", "Without a U, the gap in r²SCAN of a compound with moments on an open d shell can be several times too narrow."]}, "run_times": {"this_property": ["HSE06 single point with band energies (8 atoms, 45 k-points, bands at 8 k-points, spin-polarised): 16 s on 16 vCPUs (AMD EPYC).", "r²SCAN single point with independent-particle optics (8 atoms, 200 k-points, 100-point k-mesh for the optics, 73 bands, k·p interpolation between the k-points, spin-polarised): 95 s on 4 vCPUs (Intel Xeon).", "r²SCAN single point with independent-particle optics (8 atoms, 200 k-points, 1 k-point for the optics, 18 empty bands, spin-polarised): 82 s on 4 vCPUs (Intel Xeon).", "Together these used 16 vCPU-minutes."]}}